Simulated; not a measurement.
{"formula": "Na3AmF6", "space_group": "P2_1/c", "property": "electric field gradients and quadrupole couplings", "method": {"name": "r²SCAN", "program": "dft", "known_error": "In our tests on 74 crystals, none a known magnet or with a U, 83 quadrupole couplings lay typically 10% from the measured ones, but small ones can be far off, and in four salts with nearly degenerate d orbitals Fe's Mössbauer splittings were mostly 1.6 to 3 times too large."}, "notes": ["The gradients are for atoms at rest. Vzz is the tensor's principal value of largest size. A coupling is the size of eQVzz/h, for the isotope's tabulated quadrupole moment Q (Stone, IAEA, INDC(NDS)-0833, 2021). A site's number counts its element's sites in the structure's order.", "Spin–orbit coupling is left out, which can move the gradients at and beside Am. In our tests it moved some heavy elements' by next to nothing, and Bi's in Bi₂Se₃ by over half.", "The gradients are those of the magnetic state, whose order, uneven filling of the orbitals or slight distortion can give a site a gradient or an asymmetry that the structure's symmetry forbids. Where it makes a site's atoms differ, the largest is given. An NQR line leaves out the hyperfine field of that order, which would split it.", "The remaining notes are on the crystal's structure and ground state.", "Nearly all the compounds of Am from which the hull is built are copies of like elements' compounds, so a missing competing phase is likelier than usual.", "A partly filled 5f shell has several states in r²SCAN, and a calculation can end in one that is up to 0.1 eV per atom above the lowest, with another gap and another ranking of the magnetic orders. In our tests against measurement, r²SCAN bound trivalent americium too weakly, by about 0.8 eV for each Am atom, and tetravalent by 0.4. So it can make americium divalent where it really isn't.", "The ground state's moments on americium are the spins alone, without the orbital moments that spin–orbit coupling brings. In trivalent americium, the usual kind, the orbital moment cancels the spin, so americium may really have no moment.", "r²SCAN puts the filled 5f levels of americium too high and the empty ones too low, so the real gap may be much wider than r²SCAN's, as it was by 1.5 to 2 eV in our tests of three dioxides.", "With spin–orbit coupling a gap in r²SCAN is usually too narrow, so it needn't be nearer the real one than the gap without.", "r²SCAN can choose the wrong magnetic order, or give one to a crystal that really has none."], "caution": "Some of these results are doubtful; see the notes after them.", "structure": {"cell": {"a": 5.792, "b": 5.919, "c": 9.953, "beta": 120.65}, "sites": [["Na", "2a", 0, 0, 0], ["Na", "4e", 0.2027, 0.0552, 0.7386], ["Am", "2d", 0.5, 0, 0.5], ["F", "4e", 0.1171, 0.1946, 0.4235], ["F", "4e", 0.204, 0.7073, 0.4059], ["F", "4e", 0.4233, 0.1103, 0.2577]], "relaxed_in": "r²SCAN", "starting_structure": "a guess, made by putting other elements into a known structure and scaling its cell"}, "values": {"sites": {"Na1": {"Vzz_1e21_V_per_m2": 1.74, "asymmetry": 0.1, "Vzz_axis": "at 86° to its shortest bond (to F)", "isotope": "23Na", "quadrupole_coupling_size_MHz": 4.37, "highest_NQR_line_MHz": 2.19}, "Na2": {"Vzz_1e21_V_per_m2": -1.12, "asymmetry": 0.79, "Vzz_axis": "towards a neighbouring F", "isotope": "23Na", "quadrupole_coupling_size_MHz": 2.83, "highest_NQR_line_MHz": 1.55}, "Am": {"Vzz_1e21_V_per_m2": null}, "F1": {"Vzz_1e21_V_per_m2": 1.43, "asymmetry": 0.96}, "F2": {"Vzz_1e21_V_per_m2": 1.63, "asymmetry": 0.92}, "F3": {"Vzz_1e21_V_per_m2": -1.53, "asymmetry": 0.96}}}, "ground_state": {"method": "r²SCAN", "program": "dft", "energy_above_hull_meV_per_atom": 97, "magnetic_order": "ferromagnetic", "kind_of_order_is_decided_in_this_method": false}, "notes_on_the_results": {"notes": ["In 10²¹ V/m², Vzz comes out as +35.0 (asymmetry 0.54) at Am. That isn't given as a value, since the f shell may be partly filled, and this calculation can't be relied on for which of its orbitals are filled.", "Where the asymmetry is near 1, Vzz's sign and axis say little.", "The remaining notes are on the crystal's structure and ground state.", "The magnetic order is undecided, since the lowest states are too close to rank with confidence."]}, "run_times": {"this_property": ["r²SCAN single point with electric field gradients (20 atoms, 160 k-points, spin-polarised): 57 s on 16 vCPUs (Intel Xeon)."]}}